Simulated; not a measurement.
{"formula": "Co2VSi", "space_group": "P4/mmm", "property": "plasma frequency and Fermi velocity", "method": {"name": "r²SCAN", "program": "The DFT code and BoltzTraP2 26.3.1", "known_error": "In our tests on 28 metals, its plasma frequencies missed the measured ones by 13% in the median and were mostly too high, most of all in the magnets Fe and FeSn, at 1.7 and 2.6 times the measured."}, "notes": ["BoltzTraP2 interpolated the bands from 400 irreducible k-points. The sums over the Fermi surface are at 300 K, without spin–orbit coupling. The plasma frequency is Drude's, unscreened. All electrons are taken to have one mean free path λ, which isn't calculated. Correlations that make electrons heavier are left out.", "The remaining notes are on the crystal's structure and ground state.", "r²SCAN puts the magnetic metals Cr, Fe and Co too low in energy beside many of their compounds, so one that has been made can seem unstable, most of all where that element is among its competing phases."], "values": {"plasma_frequency_eV": 3.98, "rms_fermi_velocity_1e5_m_per_s": 3.8, "resistivity_times_mean_free_path_1e-16_ohm_m2": 13.2, "lowest_plasma_frequency_eV": 3.59, "highest_plasma_frequency_eV": 4.17, "resistivity_times_mean_free_path_along_best_axis_1e-16_ohm_m2": 12.2, "resistivity_times_mean_free_path_along_worst_axis_1e-16_ohm_m2": 16.0}, "structure": {"cell": {"a": 2.605, "c": 6.384}, "sites": [["Co", "2g", 0, 0, 0.2825], ["V", "1c", 0.5, 0.5, 0], ["Si", "1d", 0.5, 0.5, 0.5]], "relaxed_in": "r²SCAN", "starting_structure": "a calculated one from the Alexandria database"}, "ground_state": {"method": "r²SCAN", "program": "dft", "energy_above_hull_meV_per_atom": 152, "magnetic_order": "none"}, "notes_on_the_results": {"notes": ["The plasma frequency is 4.17 eV in the ab plane and 3.59 along c, with a root mean square of 3.98. On their own k-mesh, these sums have 0.46 states per eV and atom at the Fermi level.", "The resistivity times λ is 12.2 × 10⁻¹⁶ Ω m² in the ab plane and 16.0 along c, with a harmonic mean of 13.2.", "The remaining notes are on the crystal's structure and ground state.", "The crystal lies 152 meV per atom above another structure of this formula, one from the Materials Project in space group Fm-3m."]}, "run_times": {"this_property": ["r²SCAN single point with band energies, 3 runs (4 atoms, 968 k-points): from 9 s (bands at 165 k-points) to 11 s (bands at 400 k-points) on 4 vCPUs (Intel Xeon), summing to 29 s.", "BoltzTraP2, band interpolation and Boltzmann transport, 2 runs (4 atoms, 6 bands): 9 s (165 irreducible k-points) and 13 s (400 irreducible k-points) on 4 vCPUs (AMD EPYC).", "Together these used 3.4 vCPU-minutes."]}}